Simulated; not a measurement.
{"formula": "Cr2Ni9As", "space_group": "P-1", "property": "plasma frequency and Fermi velocity", "method": {"name": "r²SCAN", "program": "The DFT code and BoltzTraP2 26.3.1", "known_error": "In our tests on 28 metals, its plasma frequencies missed the measured ones by 13% in the median and were mostly too high, most of all in the magnets Fe and FeSn, at 1.7 and 2.6 times the measured."}, "notes": ["The sums over the Fermi surface are at 300 K, without spin–orbit coupling. The plasma frequency is Drude's, unscreened. All electrons are taken to have one mean free path λ, which isn't calculated. Correlations that make electrons heavier are left out.", "These are the figures of the magnetic order that is given, and can change much with that order.", "The remaining notes are on the crystal's structure and ground state.", "r²SCAN puts the magnetic metals Cr, Fe and Co too low in energy beside many of their compounds, so one that has been made can seem unstable, most of all where that element is among its competing phases.", "r²SCAN can give a metal moments that are too large, or that the real one lacks, and can choose the wrong order."], "caution": "Some of these results are doubtful; see the notes after them.", "values": {"plasma_frequency_eV": 2.47, "rms_fermi_velocity_1e5_m_per_s": 1.55, "resistivity_times_mean_free_path_1e-16_ohm_m2": 13.8, "lowest_plasma_frequency_eV": 2.13, "highest_plasma_frequency_eV": 3.0, "resistivity_times_mean_free_path_along_best_axis_1e-16_ohm_m2": 10.1, "resistivity_times_mean_free_path_along_worst_axis_1e-16_ohm_m2": 17.2}, "structure": {"cell": {"a": 4.342, "b": 5.559, "c": 6.149, "alpha": 111.03, "beta": 91.09, "gamma": 104.47}, "sites": [["Cr", "2i", 0.4132, 0.7496, 0.9276], ["Ni", "1a", 0, 0, 0], ["Ni", "2i", 0.0878, 0.7507, 0.585], ["Ni", "2i", 0.1685, 0.5022, 0.1689], ["Ni", "2i", 0.2406, 0.2419, 0.7497], ["Ni", "2i", 0.3329, 1.0045, 0.3371], ["As", "1h", 0.5, 0.5, 0.5]], "relaxed_in": "r²SCAN", "starting_structure": "a calculated one from the Alexandria database"}, "ground_state": {"method": "r²SCAN", "program": "dft", "energy_above_hull_meV_per_atom": 85, "magnetic_order": "antiferromagnetic"}, "notes_on_the_results": {"notes": ["The plasma frequency is 3.00 eV at 9° from [101], 2.17 at 7° from [1−1−1] and 2.13 at 10° from [110], with a root mean square of 2.47. On their own k-mesh, these sums have 1.08 states per eV and atom at the Fermi level.", "The resistivity times λ is 10.1 × 10⁻¹⁶ Ω m² at 9° from [101], 16.6 at 6° from [1−1−1] and 17.2 at 9° from [110], with a harmonic mean of 13.8.", "These figures aren't quite converged: between the two densest k-meshes that were used, the lowest, the middle and the highest plasma frequency differ by 0.06, 0.09 and 0.07 eV, and their root mean square by 3%.", "A check of the slopes at some points suggests that the interpolation makes the plasma frequency about 5% too low."]}, "run_times": {"this_property": ["r²SCAN single point with band energies, 78 runs (24 atoms, 384 k-points, spin-polarised): from 96 s (bands at 187 k-points) to 7.2 min (bands at 213 k-points) on 16 vCPUs, summing to 4.9 h.", "BoltzTraP2, band interpolation and Boltzmann transport, 3 runs (24 atoms, 36 bands): from 7 s (166 irreducible k-points) to 12 s (1,122 irreducible k-points) on 4 vCPUs (AMD EPYC), summing to 28 s.", "BoltzTraP2, band interpolation and Boltzmann transport, 2 runs (24 atoms, 36 bands): 36 s (3,242 irreducible k-points) and 4.0 min (9,352 irreducible k-points) on 32 vCPUs (Intel Xeon).", "Together these used 81 vCPU-hours."]}}